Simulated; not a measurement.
{"material": "amorphous Sb₁₇Ge₅Se₅₈Te₂₀", "nominal_atomic_percent": {"Ge": 5.0, "Sb": 17.0, "Se": 58.0, "Te": 20.0}, "how_its_cells_were_made": "A learned potential (a NEP) cooled 6 melts of about 100 atoms (starting temperature 1200 K) at 0.7 K/ps, under 0.3 GPa, and another, PET-MAD, annealed them. VASP, in r²SCAN+rVV10 without spin, then relaxed each glass's atoms and volume at 0 K. The melts were cooled under a load, which was chosen to bring six trial glasses near their measured densities. So fast a quench leaves more disorder than a real glass has, and the composition may really crystallise or unmix.", "cell": "Number 1 of 6. One cell's values scatter about the glass's.", "atoms_in_the_cell": {"Ge": 5, "Sb": 16, "Se": 57, "Te": 20}, "structure": {"method": "A learned potential's quench, last relaxed in r²SCAN+rVV10 by our DFT code.", "cubic_cell_side_angstrom": 14.771, "positions_angstrom": {"Ge": [[5.64, 3.0, 7.14], [9.27, 13.71, 2.42], [7.43, 11.49, 14.58], [10.68, 4.7, 3.71], [2.54, 7.61, 11.03]], "Sb": [[14.33, 9.8, 10.16], [5.76, 8.71, 8.83], [5.27, 10.58, 12.21], [8.46, 1.51, 10.84], [0.19, 6.35, 13.21], [12.61, 14.05, 13.52], [8.81, 2.1, 6.42], [3.13, 12.1, 0.23], [0.61, 1.91, 14.46], [7.62, 13.56, 8.3], [2.48, 9.36, 3.74], [12.35, 3.82, 9.5], [3.72, 4.31, 14.01], [13.74, 5.49, 2.6], [9.87, 1.62, 14.42], [13.32, 1.65, 6.31]], "Se": [[2.94, 1.93, 13.34], [1.5, 8.63, 12.93], [11.21, 13.67, 3.86], [1.1, 2.79, 3.35], [7.47, 6.0, 0.42], [0.1, 11.94, 4.69], [10.12, 4.89, 10.2], [11.9, 10.79, 11.67], [12.22, 1.58, 12.16], [8.48, 1.09, 1.85], [4.91, 7.65, 11.28], [14.35, 7.72, 1.11], [3.64, 12.94, 2.6], [0.02, 3.7, 6.83], [5.54, 10.69, 5.5], [9.39, 14.49, 12.62], [2.05, 6.72, 3.71], [7.65, 9.8, 12.94], [1.53, 5.16, 0.36], [6.25, 10.48, 1.68], [13.43, 0.67, 8.86], [12.64, 9.35, 0.78], [3.64, 3.04, 8.32], [1.82, 8.67, 9.06], [11.84, 6.75, 3.84], [5.95, 12.94, 13.45], [9.07, 9.69, 2.9], [10.59, 7.58, 12.75], [11.46, 3.5, 7.11], [7.96, 7.7, 9.86], [11.1, 7.04, 7.31], [0.94, 10.92, 1.09], [5.33, 4.36, 5.16], [3.45, 9.77, 6.16], [7.37, 9.73, 6.68], [4.85, 6.4, 6.21], [14.3, 2.72, 12.18], [0.41, 14.19, 13.72], [13.08, 7.5, 10.68], [6.4, 0.14, 10.17], [6.36, 1.03, 6.05], [10.6, 9.87, 4.65], [9.76, 0.28, 8.28], [13.02, 9.99, 7.91], [12.24, 2.99, 3.71], [5.83, 11.19, 9.66], [8.55, 4.52, 4.6], [12.56, 4.42, 0.45], [11.97, 0.55, 0.91], [4.7, 3.83, 1.66], [9.6, 12.24, 0.55], [8.93, 11.81, 9.81], [0.07, 9.59, 4.62], [1.79, 5.38, 11.24], [7.66, 3.69, 8.18], [2.11, 14.03, 7.97], [4.43, 9.74, 0.39]], "Te": [[8.12, 7.1, 5.77], [2.32, 3.06, 5.81], [10.15, 12.19, 5.64], [7.47, 5.25, 12.86], [2.28, 6.28, 6.18], [3.39, 1.87, 2.59], [10.4, 8.25, 0.43], [1.5, 0.28, 5.71], [5.79, 14.32, 2.09], [10.05, 4.58, 1.06], [10.04, 8.83, 8.79], [13.3, 12.53, 8.19], [7.39, 13.12, 4.1], [10.73, 5.01, 12.75], [14.3, 12.64, 2.27], [11.32, 12.75, 10.27], [1.07, 0.88, 9.64], [13.39, 6.36, 8.48], [7.17, 7.91, 3.39], [6.85, 2.56, 13.09]]}}, "density": {"method": "The volume that VASP's r²SCAN+rVV10 gave after the learned potential's quench.", "known_error": "It was about 4% under the measured density in 32 chalcogenide glasses and films.", "g_per_cm3": 4.83}, "thermal_conductivity": {"method": "Calculated by the harmonic theory of Allen and Feldman, in r²SCAN+rVV10 without spin, by our plane-wave PAW DFT code. That relaxed the cell's atoms again at its volume, to 0.003 eV/Å, and found its force constants by perturbation theory, at 300 eV and Γ. They were interpolated to 4×4×4 wavevectors, with the long-ranged forces of the Born charges. A mode's diffusivity sums its couplings to the others by the heat flux, and we gave that sum's delta function a Gaussian's standard deviation of 0.33 meV, which is four spacings of the lower half of the modes. The modes have Bose–Einstein statistics, and the structure is frozen at every temperature. Anharmonicity, the long free paths of sound waves, any electrons' heat and a film's interfaces are left out.", "known_error": "It usually reads low, and it failed its check on changes. For about 35 chalcogenide glasses and films at room temperature, it gave a median of about 0.75 of the measured value, and 0.6 to 1.15 for eight in ten. Most bulk selenides read about 0.7, as did Ge₂Sb₂Te₅, the best-measured film, while one laboratory's films and two Te-rich glasses mostly read high. It followed the changes among bulk Ge–Ga–Se glasses, but among like tellurides it did worse than assuming none. Other temperatures are unchecked, and many such glasses soften or crystallise below 600 K.", "cautions": ["Some of these results are doubtful; see the notes after them."], "at_300_k_w_per_m_k": 0.129, "along_x_y_and_z_at_300_k_w_per_m_k": [0.132, 0.125, 0.129], "by_temperature_w_per_m_k": {"100 K": 0.118, "150 K": 0.124, "200 K": 0.127, "250 K": 0.128, "300 K": 0.129, "400 K": 0.129, "500 K": 0.13, "600 K": 0.13}, "notes_on_the_results": {"cautions": ["In this cell, some interpolated modes away from Γ are imaginary, and are left out."]}}, "run_times": ["r²SCAN+rVV10 relaxation, perturbation theory with a field and Allen–Feldman sums in our DFT code (98 atoms): 1,465 s on 16 vCPUs (AMD EPYC)."]}